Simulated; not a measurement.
{"formula": "LuAg2", "space_group": "I4/mmm", "property": "the formation energy and the cohesive energy", "method": {"name": "the RPA on formation and cohesion, starting from the crystal as relaxed in r²SCAN", "program": "VASP 6.6.1", "as_run": ["VASP calculated the energy by the RPA, with exact exchange, on r²SCAN's orbitals, for the structure that r²SCAN relaxed, and moved no atom."], "by_quantity": ["formation energy, cohesive energy: RPA"], "in_general": "Exact exchange plus correlation in the random-phase approximation (RPA), on r²SCAN's orbitals, for the relaxed crystal, its elements and most free atoms, without vibrations. It takes metals and magnets. In our tests it missed 41 measured formation enthalpies by 0.05 eV per atom on average, and r²SCAN by 0.07. Twelve light insulators' cohesive energies were 0.1 to 0.4 eV per atom below the measurements in Goldzak et al. (2022). VASP gives the exchange and correlation energies. In a second check, our DFT code repeats them for the crystal and most elements, but no free atom. Our own scripts combine and extrapolate runs with several cutoffs, k-meshes, boxes and frozen cores.", "caveats": ["The error is judged from the changes with the k-mesh and from tests against a second program. The cohesive energy's error also has an allowance for the free atoms, which is largest, and partly a guess, for an open d shell. Both errors leave out the RPA's own error.", "The RPA's orbitals, r²SCAN's and not PBEsol's, were chosen here partly because they matched measured energies and volumes slightly better, in tests that may have included this crystal."]}, "notes": ["VASP calculated the energy by the RPA, with exact exchange, on r²SCAN's orbitals, for the structure that r²SCAN relaxed, and moved no atom.", "The error is judged from the changes with the k-mesh and from tests against a second program. The cohesive energy's error also has an allowance for the free atoms, which is largest, and partly a guess, for an open d shell. Both errors leave out the RPA's own error. The calculations went as far as 216 k-points for LuAg₂, with reduced cutoffs on the finest mesh."], "caution": "Some of these results are doubtful; see the notes after them.", "structure": {"cell": {"a": 3.634, "c": 9.112}, "sites": [["Lu", "2a", 0, 0, 0], ["Ag", "4e", 0, 0, 0.3307]], "relaxed_in": "r²SCAN", "starting_structure": "a calculated one from the Materials Project"}, "values": {"formation_energy_by_the_RPA_in_eV_per_atom": -0.28, "cohesive_energy_by_the_RPA_in_eV_per_atom": 3.46}, "notes_on_the_results": {"notes": ["Formation energy by the RPA: −0.28 ± 0.14 eV per atom, from hcp Lu (space group P6_3/mmc) and fcc Ag (space group Fm-3m), whose energies were found beforehand. VASP has no atomic dataset made for the empty states of Lu, and the error has a rough allowance for that. In our tests VASP's RPA bound LuS 0.27 eV per atom more weakly than is measured, where r²SCAN missed by 0.09, and it bound LuN and LuH₂ 0.13 and 0.08 more weakly than our DFT code's did. Solid Lu and Ag are as r²SCAN+rVV10 relaxed them.", "r²SCAN itself gives a formation energy of −0.312 eV per atom. From the RPA's forms of the elements, without the false moments that it gives metallic Lu, it would give about −0.32.", "Cohesive energy by the RPA: 3.46 ± 0.18 eV per atom, from free atoms, without zero-point motion. For comparison, it gives 4.1 ± 0.5 for hcp Lu and 2.74 for fcc Ag, in eV per atom.", "r²SCAN itself gives a cohesive energy of 3.67 eV per atom. All of these leave out spin–orbit coupling, which lowers a free atom of Lu, whose shell is open. That alone would make a measured cohesive energy lower."], "on_the_method": {"caveats": ["VASP has no atomic dataset made for the empty states of Lu, and the error has a rough allowance for that. In our tests VASP's RPA bound LuS 0.27 eV per atom more weakly than is measured, where r²SCAN missed by 0.09, and it bound LuN and LuH₂ 0.13 and 0.08 more weakly than our DFT code's did."], "uncertainty_of_the_calculation": {"formation energy": "0.14 eV per atom", "cohesive energy": "0.18 eV per atom"}}}, "run_times": {"this_calculation": ["Choice of k-meshes: 1 s on 4 vCPUs (Intel Xeon).", "VASP, r²SCAN ground state (3 atoms, 18×18×18 k-mesh): 6.4 min on 16 vCPUs (AMD EPYC).", "VASP, RPA@r²SCAN total energy with its ground state (3 atoms, 3×3×3 k-mesh, 540 eV cutoff, all bands, 360 eV response cutoff): 19 min on 32 vCPUs (AMD EPYC).", "VASP, RPA@r²SCAN total energy at reduced cutoffs with its ground state, 2 runs (3 atoms, 400 eV cutoff, bands to 189 eV, 129 eV response cutoff): 90 s (3×3×3 k-mesh) and 5.2 min (4×4×4 k-mesh) on 16 vCPUs (AMD EPYC).", "VASP, RPA@r²SCAN total energy at reduced cutoffs with its ground state (3 atoms, 6×6×6 k-mesh, 400 eV cutoff, bands to 189 eV, 129 eV response cutoff): 14 min on 32 vCPUs (Intel Xeon).", "Together these used 21 vCPU-hours."]}}